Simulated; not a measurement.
{"formula": "Li3NiCoMnO6", "space_group": "C2", "property": "relaxed structure and ground state", "method": {"name": "revPBE", "program": "dft", "in_general": "The crystal is relaxed with density functional theory in a plane-wave PAW code, using revPBE, a GGA functional, with spin. DFT starts from a learned potential's guess (PET-MAD or PET-OMat) where that lies near the starting structure, and from the starting structure too where the guess goes far. A few collinear magnetic orders are tried wherever a moment survives, and the relaxation keeps the starting symmetry unless such an order lowers it. All this is at 0 K, for perfectly ordered crystals, without zero-point energy, spin–orbit coupling, a Hubbard U or long-range dispersion forces.", "caveats": ["The real crystal has Ni, Co and Mn mixed on one site. This is an ordered model of it."]}, "caution": "Some of these results are doubtful; see the notes after them.", "structure": {"cell": {"a": 5.047, "b": 8.695, "c": 5.109, "beta": 109.36}, "sites": [["Li", "2a", 0, 0, 0], ["Li", "2a", 0, 0.3323, 0], ["Li", "2a", 0, 0.6725, 0], ["Ni", "2b", 0, 0.1676, 0.5], ["Co", "2b", 0, 0.8336, 0.5], ["Mn", "2b", 0, 0.4998, 0.5], ["O", "4c", 0.2222, 0.6655, 0.7237], ["O", "4c", 0.2487, 0.4916, 0.2811], ["O", "4c", 0.2503, 0.3437, 0.7225]], "relaxed_in": "revPBE", "starting_structure": "a calculated one from the Materials Project", "before_relaxation": {"space_group": "C2", "cell": {"a": 5.041, "b": 8.854, "c": 5.12, "beta": 108.85}, "sites": [["Li", "2a", 0, 0, 0], ["Li", "2a", 0, 0.3322, 0], ["Li", "2a", 0, 0.6652, 0], ["Ni", "2b", 0, 0.1656, 0.5], ["Co", "2b", 0, 0.8304, 0.5], ["Mn", "2b", 0, 0.4996, 0.5], ["O", "4c", 0.2273, 0.658, 0.7309], ["O", "4c", 0.2406, 0.496, 0.2742], ["O", "4c", 0.2451, 0.3435, 0.7255]]}}, "values": {"volume_Å3_per_atom": 8.81, "density_g_per_cm3": 4.54, "formation_energy_eV_per_atom": -1.462, "band_gap_eV": 0.97, "least_direct_gap_eV": 0.97, "magnetic_order": "antiferromagnetic", "net_spin_moment_μB_per_formula_unit": 0.0, "largest_atomic_spin_moment_μB": 2.48}, "notes_on_the_results": {"notes": ["Relaxed Li₃NiCoMnO₆: space group C2, 12 atoms in the primitive cell, 8.81 Å³ per atom, 4.54 g/cm³", "Neighbours: Li1, Li2 and Li3 have 6 O at 2.06 to 2.22 Å [LiO₆ octahedron, angles 82 to 98°]. Ni has 6 O (2 at 2.06, 2 at 2.07 and 2 at 2.08 Å) [NiO₆ octahedron, angles 83 to 96°]. Co has 6 O (2 at 1.95 and 4 at 1.96 Å) [CoO₆ octahedron, angles 83 to 93°]. Mn has 6 O (4 at 1.94 and 2 at 1.95 Å) [MnO₆ octahedron, angles 84 to 93°]. O1, O2 and O3 have 1 Mn at 1.94 to 1.95 Å, 1 Co at 1.95 to 1.96 Å, 3 Li at 2.06 to 2.22 Å and 1 Ni at 2.06 to 2.08 Å. The shortest Li–Li distance is 2.85 Å, Ni–Mn 2.89 Å, Co–Mn 2.90 Å, Ni–Co 2.90 Å, Li–Co 2.91 Å, Li–Ni 2.93 Å and Li–Mn 2.94 Å.", "Formation energy: −1.462 eV per atom, from bcc Li (space group Im-3m), ferromagnetic fcc Ni (space group Fm-3m), ferromagnetic hcp Co (space group P6_3/mmc), α-Mn (space group I-43m, taken as ferrimagnetic, unlike the real metal) and O₂ molecules.", "Magnetism: antiferromagnetic, with no net moment. Spins are parallel out to 2.89 Å, and opposed in all of the Mn–Ni pairs at 2.91 Å. The spins form alternating (100) layers, 2.4 Å apart. The moments within atomic spheres, whose radii are about 0.4 of each atom's shortest bond and so grow with it, are Ni ±1.50, Mn ±2.48, O1 ±0.06, O2 ±0.06, O3 ±0.08 μB.", "This is the lowest state found from 18 collinear starts. On the structure relaxed from parallel spins, rougher runs with fewer k-points give the states these energies in meV per Ni or Mn atom, by the share of pairs that are opposed: 2/3 of Mn–Ni at 2.90 Å, half at 5.11 Å and all of Ni–Ni at 5.12 Å, −8.2; 2/3 of Mn–Ni at 2.90 Å, half at 5.11 Å and none of Ni–Ni at 5.12 Å, −8.1; this order (2/3 of Mn–Ni at 2.90 Å, all at 5.11 Å and none of Ni–Ni at 5.12 Å), −8.1; all of Mn–Ni at 2.90 Å, none at 5.11 Å and all of Ni–Ni at 5.12 Å, −6.9; Mn opposed to Ni (all of Mn–Ni at 2.90 Å, all at 5.11 Å and none of Ni–Ni at 5.12 Å), −6.4; parallel, 0. With each relaxed and with the full k-points, this state lies 10.4 meV per Ni or Mn atom below parallel spins. The order that is lowest in the list has no final run to set against this one, so the pattern of the opposed spins is in doubt. The list leaves out further states, from −8.0 up.", "Band gap (revPBE): 0.97 eV, direct. That is in the zone of the magnetic cell, which is twice as large as the crystal's primitive cell and folds its bands."], "on_the_method": {"caveats": ["The order that is lowest in the list has no final run to set against this one, so the pattern of the opposed spins is in doubt."]}}, "run_times": {"this_calculation": ["revPBE single point, 22 runs: from 12 s (12 atoms, 150 k-points, spin-polarised, light settings) to 62 s (24 atoms, 75 k-points, spin-polarised, light settings) on 4 vCPUs, summing to 10 min.", "revPBE single point, 7 runs (spin-polarised): from 8 s (12 atoms, 8×8×8 k-mesh) to 49 s (24 atoms, 90 k-points, light settings) on 16 vCPUs, summing to 2.1 min.", "revPBE relaxation, 3 runs (spin-polarised): from 9 s (12 atoms, 192 k-points, 7 steps) to 20 s (24 atoms, 96 k-points, 6 steps) on 16 vCPUs (AMD EPYC), summing to 39 s.", "revPBE single point with band energies, 2 runs (24 atoms, 180 k-points, spin-polarised): 17 s (bands at 19 k-points) and 37 s (bands at 200 k-points) on 16 vCPUs (AMD EPYC).", "Together these used 99 vCPU-minutes."]}}